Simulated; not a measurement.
{"formula": "Sr2AgSi", "space_group": "R3m", "property": "orbital make-up of the electronic states", "method": {"name": "r²SCAN+rVV10, with Löwdin's projections of the states", "program": "our DFT code", "known_error": "In our tests on 61 crystals, our DFT code and VASP agreed within 0.05 eV on a centre and 1 point on a share nine times in ten, but another choice of orbitals often changes a share by 10 to 60% of itself, and typically moves a centre by 0.1 eV, or by 0.3 for an early metal's d and 0.7 for a metal's p."}, "notes": ["Our DFT code projects the states on free atoms' orbitals, made orthogonal by Löwdin's method, and our own script averages over energy, so counts and shares are approximate.", "A shell's centre is the mean energy of the middle 80% of its filled states, over all its element's atoms, and its marks are the means around their 10% and 90% points. Its count includes its share of the bonds, so a formally empty shell has one too.", "Energies are from the Fermi level, and states are counted down to −12 eV, or −17 for Si 3p. A shell may have gaps between its marks, so its centre is a mean and needn't be a level. Weight in a distant band can pull a mark far out, and the centre too.", "Densities of states are of both spins, and are converged to about 5%, except beside narrow peaks and in dips. Those at the Fermi level are averaged over about 0.1 eV, so beside a steep edge they take in its tail.", "The rest of the states lies in shells that aren't named, such as most elements' outer s, or in no orbital, as between the atoms. Most metals' empty p shells aren't projected on, so their neighbours' counts and shares take in part of that weight.", "The empty d shell of Sr is projected on for the shares, and not for the counts.", "The d shell of Sr is wide enough to take in part of the neighbours' states, so its weight at the Fermi level can be too high."], "caution": "The crystal's structure or ground state is in some doubt; see the notes after the results.", "values": {"filled_shells": {"Ag 4d": {"electrons_per_atom": 9.8, "centre_eV": -5.39, "lower_mark_eV": -5.9, "upper_mark_eV": -4.6}, "Si 3p": {"electrons_per_atom": 4.0, "centre_eV": -1.9, "lower_mark_eV": -4.9, "upper_mark_eV": -0.5}}, "states_at_the_fermi_level_per_eV_per_atom": 0.41, "mean_states_per_eV_per_atom_in_ranges_from_the_fermi_level": {"−1.5 to 0 eV": 0.6, "−0.3 to 0 eV": 0.45, "0 to 0.3 eV": 0.61, "0 to 1.5 eV": 0.71}, "shares_at_the_fermi_level_percent": {"Sr 4d": 42, "Si 3p": 29, "Ag 4d": 4, "the rest": 26}, "states_at_the_fermi_level_per_eV_per_atom_of_its_element": {"Sr 4d": 0.35, "Ag 4d": 0.062, "Si 3p": 0.47}}, "structure": {"cell": {"a": 4.473, "c": 23.773}, "sites": [["Sr", "3a", 0, 0, 0], ["Sr", "3a", 0, 0, 0.1693], ["Ag", "3a", 0, 0, 0.4177], ["Si", "3a", 0, 0, 0.7522]], "relaxed_in": "r²SCAN+rVV10", "starting_structure": "a calculated one from the Alexandria database"}, "ground_state": {"method": "r²SCAN+rVV10", "program": "our DFT code", "energy_above_hull_meV_per_atom": 92, "magnetic_order": "ferromagnetic", "kind_of_order_is_decided_in_this_method": false}, "notes_on_the_results": {"notes": ["Within 1.5 eV of the Fermi level the density of states, per eV and atom and averaged over about 0.1 eV, is highest (0.99) at +1.00 eV. Within 1.5 eV of the Fermi level it is lowest (0.39) at +0.65 eV.", "The remaining notes are on the crystal's structure and ground state.", "The magnetic order is undecided, since no order with opposed spins was tried. DFT often gives a metal weak moments that the real one lacks, so this one's may not be real."]}, "run_times": {"this_property": ["Our DFT code, r²SCAN+rVV10 single point with density of states, 2 runs (4 atoms, 9×9×9 k-mesh, 17×17×17 k-mesh for the density of states, spin-polarised): 72 to 95 s each on 16 vCPUs (Intel Xeon).", "Of these, the runs added for the analysis of the shells (methods run: r²SCAN+rVV10) used 25 vCPU-minutes.", "Of these, the runs added for the analysis of the Fermi level (methods run: r²SCAN+rVV10) used 19 vCPU-minutes.", "A calculation may also rest on runs that weren't added for it."]}}